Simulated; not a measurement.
{"material": "amorphous Hf₃₈Zr₂₉La₂₁Al₁₂ oxide", "nominal_atomic_percent": {"Al": 4.23, "Hf": 13.4, "La": 7.41, "O": 64.73, "Zr": 10.23}, "how_its_cells_were_made": "The learned potential PET-MAD-S 1.6 cooled 6 melts of about 101 atoms (starting temperature 4300 to 4500 K) at 94 to 99 K/ps, with its pressure corrected to DFT's, to 45% of their starting temperature, and then to 300 K in a few ps. VASP, in r²SCAN+rVV10 without spin, then relaxed each glass's atoms and volume at 0 K. Springs kept the hot anions from pairing. So fast a quench leaves more disorder than a real glass has, and the composition may really crystallise or unmix.", "cell": "Number 6 of 6. One cell's values scatter about the glass's.", "atoms_in_the_cell": {"Al": 3, "Hf": 13, "La": 7, "O": 63, "Zr": 11}, "structure": {"method": "A learned potential's quench, last relaxed in r²SCAN+rVV10 by our DFT code.", "cubic_cell_side_angstrom": 10.92, "positions_angstrom": {"Al": [[8.57, 4.41, 3.56], [10.06, 8.05, 3.7], [7.29, 7.03, 3.71]], "Hf": [[10.74, 6.06, 0.91], [10.6, 0.43, 3.66], [9.55, 7.99, 6.63], [5.97, 0.72, 7.2], [0.48, 3.52, 2.88], [1.81, 8.94, 2.71], [3.31, 6.15, 7.66], [5.71, 2.37, 4.23], [1.59, 9.92, 7.82], [8.46, 8.77, 0.89], [3.14, 1.28, 2.48], [8.73, 10.45, 8.45], [6.62, 3.34, 9.91]], "La": [[6.46, 4.9, 6.56], [5.81, 8.32, 8.78], [3.23, 5.49, 4.2], [0.02, 3.13, 8.93], [5.06, 8.1, 1.74], [4.2, 9.22, 5.23], [5.6, 0.31, 0.14]], "O": [[10.03, 4.78, 10.34], [5.12, 2.05, 2.25], [1.37, 1.61, 3.67], [2.25, 3.44, 9.79], [10.83, 1.48, 10.66], [1.63, 5.68, 6.77], [10.58, 9.47, 7.5], [6.36, 6.25, 2.46], [6.73, 10.06, 1.95], [4.54, 6.75, 6.28], [2.83, 7.75, 3.98], [9.65, 1.28, 8.13], [1.52, 6.17, 10.61], [5.44, 1.95, 8.9], [1.34, 5.14, 1.98], [10.13, 2.0, 2.29], [7.88, 3.97, 8.58], [1.35, 4.16, 4.58], [2.62, 8.22, 7.97], [7.53, 1.95, 0.11], [7.9, 0.18, 6.7], [10.9, 1.09, 5.62], [6.79, 10.71, 9.0], [8.55, 7.77, 2.7], [9.78, 3.57, 4.5], [1.22, 10.76, 1.79], [4.28, 9.19, 10.46], [7.2, 3.44, 3.04], [9.24, 10.39, 2.21], [5.1, 9.89, 7.18], [9.37, 7.27, 10.78], [8.75, 8.8, 4.94], [3.51, 10.2, 3.0], [2.16, 0.72, 8.75], [6.9, 2.53, 6.02], [2.76, 7.98, 1.28], [5.17, 4.28, 4.6], [10.47, 6.86, 5.01], [0.27, 9.45, 4.05], [8.68, 0.84, 4.31], [3.42, 0.88, 0.44], [4.31, 4.37, 7.74], [0.12, 7.73, 2.17], [3.67, 2.08, 4.29], [3.95, 6.56, 9.55], [8.15, 8.54, 7.89], [7.19, 4.87, 0.18], [2.27, 10.53, 6.05], [1.25, 9.49, 9.93], [6.79, 6.26, 8.45], [6.2, 8.38, 4.09], [4.82, 3.75, 10.91], [4.1, 1.55, 6.72], [5.94, 0.28, 4.76], [9.75, 4.88, 2.31], [9.92, 3.63, 6.94], [6.79, 8.23, 0.07], [7.91, 5.7, 4.66], [9.67, 6.22, 7.58], [4.04, 5.33, 1.93], [9.01, 10.27, 10.52], [2.11, 2.89, 1.62], [1.82, 2.89, 7.14]], "Zr": [[9.21, 1.05, 0.81], [7.45, 10.17, 3.88], [2.77, 4.55, 0.5], [8.53, 5.87, 9.36], [5.89, 4.43, 1.71], [2.16, 1.63, 5.66], [2.62, 7.94, 10.22], [3.49, 2.64, 8.37], [9.1, 1.88, 6.15], [10.86, 5.02, 5.89], [1.59, 0.38, 10.75]]}}, "density": {"method": "The volume that VASP's r²SCAN+rVV10 gave after the learned potential's quench.", "known_error": "It was 4% from the measured density (root mean square) in 45 oxide glasses and dense films.", "g_per_cm3": 6.87}, "thermal_conductivity": {"method": "Calculated by the harmonic theory of Allen and Feldman, in r²SCAN+rVV10 without spin, by our plane-wave PAW DFT code. That relaxed the cell's atoms again at its volume, to 0.003 eV/Å, and found its force constants by perturbation theory, at 500 eV and Γ. They were interpolated to 4×4×4 wavevectors, with the long-ranged forces of the Born charges. A mode's diffusivity sums its couplings to the others by the heat flux, and we gave that sum's delta function a Gaussian's standard deviation of 1.1 meV, which is four spacings of the lower half of the modes. The modes have Bose–Einstein statistics, and the structure is frozen at every temperature. Anharmonicity, the long free paths of sound waves, any electrons' heat and a film's interfaces are left out.", "known_error": "It usually reads low, and it failed its check on films. For about 55 bulk oxide glasses at room temperature, it gave a median 0.8 of the measured value, and 0.65 to 1.1 for eight in ten. About a quarter of those were measured as diffusivities, which we multiplied by our own heat capacities. For 19 oxide and nitride films the median was 0.8 too, but that range was 0.5 to 1.6, and it predicted the changes between one laboratory's films no better than assuming none. In–Zn and In–Ga–Zn oxides read 0.45 to 0.75, and no oxide of Hf or Zr could be checked. Other temperatures are nearly unchecked, and the cold values can be much lower still, as Si₃N₄'s was at 100 K.", "at_300_k_w_per_m_k": 0.816, "along_x_y_and_z_at_300_k_w_per_m_k": [0.813, 0.825, 0.81], "by_temperature_w_per_m_k": {"100 K": 0.427, "150 K": 0.575, "200 K": 0.684, "250 K": 0.761, "300 K": 0.816, "400 K": 0.883, "500 K": 0.92, "600 K": 0.943}}, "dielectric_response": {"method": "Perturbation theory in r²SCAN+rVV10 by our DFT code, on a shifted 2×2×2 mesh, with the ions' part from the harmonic modes at Γ. One soft mode can dominate that part in a cell.", "known_error": "These weren't themselves checked against measurements. In 356 oxide cells both constants were a median 2% above those of a method in VASP, whose static constant erred by about 25% against measured oxides. That one was 1.6 to 1.8 times too high for five of nine films with much La or Zr, and only 0.4 to 0.6 of the four highest measured constants, those of Nb₂O₅, SrTa₂O₆, LaLuO₃ and a bismuth borate.", "electronic_dielectric_constant": 4.23, "static_dielectric_constant": 20.0, "mean_born_charges_e": {"Al": 3.0, "Hf": 4.79, "La": 4.26, "O": -2.48, "Zr": 5.04}}, "run_times": ["r²SCAN+rVV10 relaxation, perturbation theory with a field and Allen–Feldman sums in our DFT code (97 atoms): 796 s on 16 vCPUs (AMD EPYC)."]}